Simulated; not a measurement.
{"formula": "V2Mo3Ru", "space_group": "I4_1/amd", "property": "electric field gradients and quadrupole couplings", "method": {"name": "r²SCAN", "program": "dft", "known_error": "In our tests on 74 crystals, 83 quadrupole couplings of various elements lay typically 10% from the measured ones, and within 25% four times in five, though small ones can be far off."}, "notes": ["The gradients are for atoms at rest. Vzz is the tensor's principal value of largest size. A coupling is the size of eQVzz/h, for the isotope's tabulated quadrupole moment Q (Stone, IAEA, INDC(NDS)-0833, 2021). A site's number counts its element's sites in the structure's order."], "caution": "Some of these results are doubtful; see the notes after them.", "values": {"sites": {"V": {"Vzz_1e21_V_per_m2": 0.2, "asymmetry": 0.71, "Vzz_axis": "at right angles to c", "isotope": "51V", "quadrupole_coupling_size_MHz": 0.257, "highest_NQR_line_MHz": 0.052}, "Mo1": {"Vzz_1e21_V_per_m2": -4.52, "asymmetry": 0.0, "isotope": "95Mo", "quadrupole_coupling_size_MHz": 2.41, "highest_NQR_line_MHz": 0.722}, "Mo2": {"Vzz_1e21_V_per_m2": -2.42, "asymmetry": 0.49, "isotope": "95Mo", "quadrupole_coupling_size_MHz": 1.29, "highest_NQR_line_MHz": 0.371}, "Ru": {"Vzz_1e21_V_per_m2": 3.0, "asymmetry": 0.0, "isotope": "101Ru", "quadrupole_coupling_size_MHz": 33.3, "highest_NQR_line_MHz": 10.0}}}, "structure": {"origin_choice": 2, "cell": {"a": 4.332, "c": 18.495}, "sites": [["V", "8e", 0, 0.25, 0.0414], ["Mo", "4a", 0, 0.75, 0.125], ["Mo", "8e", 0, 0.25, 0.2098], ["Ru", "4b", 0, 0.25, 0.375]], "relaxed_in": "r²SCAN", "starting_structure": "a calculated one from the Alexandria database"}, "ground_state": {"method": "r²SCAN", "program": "dft", "energy_above_hull_meV_per_atom": 81, "magnetic_order": "none"}, "notes_on_the_results": {"notes": ["At V, a coarser mesh of k-points changes the gradient by 22%.", "By Löwdin's projections, V's d orbitals hold 3.86 electrons, and dxy + dx²−y² − (dxz + dyz)/2 − dz² is +0.08, with z along the axis of Vzz. These counts move charge from anions to cations, so they compare only between sites with like neighbours, and to about 0.03 electron. A positive imbalance makes Vzz more positive, but uneven p orbitals, which aren't counted, often outweigh it.", "At Mo1, Mo2 and Ru, a coarser mesh of k-points may change the gradient by up to a quarter, or by 0.04 × 10²¹ V/m² where it is small."]}, "run_times": {"this_property": ["r²SCAN single point with electric field gradients (12 atoms, 1,125 k-points): 22 s on 16 vCPUs (Intel Xeon).", "r²SCAN single point with electric field gradients (12 atoms, 512 k-points): 23 s on 4 vCPUs (Intel Xeon).", "r²SCAN single point (12 atoms, 512 k-points): 37 s on 4 vCPUs (Intel Xeon).", "Together these used 9.9 vCPU-minutes."]}}